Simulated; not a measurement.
{"formula": "TaRhPt", "space_group": "Imm2", "property": "plasma frequency and Fermi velocity", "method": {"name": "r²SCAN", "program": "The DFT code and BoltzTraP2 26.3.1", "known_error": "In our tests on 28 metals, its plasma frequencies missed the measured ones by 13% in the median and were mostly too high, most of all in the magnets Fe and FeSn, at 1.7 and 2.6 times the measured."}, "notes": ["BoltzTraP2 interpolated the bands from 711 irreducible k-points. The sums over the Fermi surface are at 300 K, without spin–orbit coupling. The plasma frequency is Drude's, unscreened. All electrons are taken to have one mean free path λ, which isn't calculated. Correlations that make electrons heavier are left out."], "values": {"plasma_frequency_eV": 5.4, "rms_fermi_velocity_1e5_m_per_s": 5.32, "resistivity_times_mean_free_path_1e-16_ohm_m2": 9.74, "lowest_plasma_frequency_eV": 4.16, "highest_plasma_frequency_eV": 6.89, "resistivity_times_mean_free_path_along_best_axis_1e-16_ohm_m2": 6.36, "resistivity_times_mean_free_path_along_worst_axis_1e-16_ohm_m2": 15.5}, "structure": {"cell": {"a": 2.859, "b": 3.782, "c": 8.569}, "sites": [["Ta", "2a", 0, 0, 0], ["Rh", "2a", 0, 0, 0.3431], ["Pt", "2a", 0, 0, 0.6696]], "relaxed_in": "r²SCAN", "starting_structure": "a calculated one from the Alexandria database"}, "ground_state": {"method": "r²SCAN", "program": "dft", "energy_above_hull_meV_per_atom": 69, "magnetic_order": "none"}, "notes_on_the_results": {"notes": ["The plasma frequency is 6.89 eV along a, 4.77 along b and 4.16 along c, with a root mean square of 5.40. On their own k-mesh, these sums have 0.61 states per eV and atom at the Fermi level.", "The resistivity times λ is 6.36 × 10⁻¹⁶ Ω m² along a, 11.6 along b and 15.5 along c, with a harmonic mean of 9.74."]}, "run_times": {"this_property": ["r²SCAN single point with band energies, 3 runs (3 atoms, 1,125 k-points): from 9 s (bands at 320 k-points) to 15 s (bands at 711 k-points) on 4 vCPUs (AMD EPYC), summing to 35 s.", "BoltzTraP2, band interpolation and Boltzmann transport, 2 runs (3 atoms, 4 bands): 8 s (249 irreducible k-points) and 10 s (711 irreducible k-points) on 4 vCPUs (AMD EPYC).", "Together these used 3.5 vCPU-minutes."]}}